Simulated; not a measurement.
{"formula": "BAsO4", "space_group": "I-4", "property": "point defect", "of": {"defect": "Cl on O's site"}, "method": {"name": "HSE06 supercell at one k-point, with the atoms held where r²SCAN left them after a search in PBEsol, and corrected for its size", "program": "VASP 6.6.1, with our DFT code for the band gap and the permittivities, and pydefect 0.10.1 for the correction"}, "notes": ["Charges from +1 to −1 were calculated, in a supercell of 78 atoms whose images lie 10.0 Å apart. There, at one mean-value k-point, away from Γ, VASP relaxed twelve defect structures with PBEsol, and then, with r²SCAN, the best at each charge that the defect held. A relaxation stops, often at its first step in the second functional, once it is predicted to gain under 4 meV more in the first or 8 meV in the second, and that gain is counted. One that runs out of steps may have up to 50 meV left. The size correction (after Kumagai and Oba) uses a static permittivity of 5.1 to 6.0 by axis.", "Only the nearest neighbours are listed, so longer bonds may be left out.", "The remaining notes are on the crystal's structure and ground state.", "The gap in r²SCAN is typically 20 to 30% too narrow, by our tests."], "caution": "Some of these results are doubtful; see the notes after them.", "values": {"host_band_gap_eV": 6.86, "stable_charges": [1, -1], "transition_levels": [{"charges": "+1/-1", "above_valence_band_eV": 4.29, "below_conduction_band_eV": 2.57}]}, "structure": {"cell": {"a": 4.486, "c": 6.813}, "sites": [["B", "2a", 0, 0, 0], ["As", "2c", 0, 0.5, 0.25], ["O", "8g", 0.1579, 0.2246, 0.1175]], "relaxed_in": "r²SCAN", "starting_structure": "a measured one from the Crystallography Open Database"}, "ground_state": {"method": "r²SCAN", "program": "our DFT code", "energy_above_hull_meV_per_atom": 0, "magnetic_order": "none"}, "notes_on_the_results": {"notes": ["VASP then ran HSE06 on three of the defect's structures and on the perfect cell, with the atoms held. Those are the states that were stable in r²SCAN or might become so, and the hybrid hasn't tested any other charge. The valence-band top is the perfect cell's highest level, moved by r²SCAN's step from its k-point to the true top, and the gap of 6.9 eV is HSE06's by our DFT code.", "As the Fermi level rises through the gap, the defect's charge goes from +1 to −1. (+1/−1) lies 4.29 eV above the valence-band top and 2.57 eV below the conduction-band bottom. It takes more than one electron at once (negative U), and there the charge 0 lies 0.27 eV higher.", "Counting from the valence-band top, the study from r²SCAN's energies, in the same gap, has (+1/−1) at 4.24 eV.", "At a charge of +1, it has 1 As at 2.10 Å and 1 B at 2.36 Å, where O had 1 B at 1.47 Å and 1 As at 1.69 Å, and lies 0.5 Å off the site. At a charge of −1, it has 1 B at 1.80 Å, where O had 1 B at 1.47 Å and 1 As at 1.69 Å (of which 1 As is now 3.24 Å away), and lies 0.3 Å off the site, and one As atom has moved 1.4 Å away from the defect's site.", "HSE06 often makes so wide a gap too narrow, by a few tenths of an eV or, in the widest, by over 2 eV, so levels may lie further from one edge or both than is given, and one just inside the true gap may be missed.", "The remaining notes are on the crystal's structure and ground state.", "An estimate puts this formula's other structure higher. It rests on a stored DFT result in our DFT code's r²SCAN+rVV10, shifted by a fit to the scale of our DFT code's r²SCAN. Only the shift depends on a structure that a learned potential relaxed."], "on_the_method": {"known_error": "Twenty donors' levels were 0.13 eV from measured ones on average, but the eight deeper than 0.1 eV were 0.3 off and the worst 1.2."}}, "run_times": {"this_property": ["Our DFT code, r²SCAN single point (6 atoms, 5×5×5 k-mesh): 4 s on 4 vCPUs (Intel Xeon 6975P-C).", "Our DFT code, HSE06 single point with band energies (6 atoms, 75 k-points, bands at 2 k-points): 12 s on 16 vCPUs (Intel Xeon).", "Our DFT code, r²SCAN single point with band energies (6 atoms, 7×7×7 k-mesh, bands at 4 k-points): 6 s on 4 vCPUs (Intel Xeon).", "Our DFT code, r²SCAN DFPT Γ-point phonons, permittivity and Born charges with their ground state (6 atoms, 5×5×5 k-mesh, further k-points of its own for the field's response): 17 s on 4 vCPUs (AMD EPYC).", "pydefect, finite-size charge corrections, 13 runs: 2 to 3 s each on 4 vCPUs (AMD EPYC), summing to 29 s.", "Its runs, timed or not, include those on the perfect crystal, and the semilocal search for the defect's structures."]}}